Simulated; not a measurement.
{"material": "amorphous Sb₄₅Ge₁₉S₃₆", "nominal_atomic_percent": {"Ge": 19.0, "S": 36.0, "Sb": 45.0}, "how_its_cells_were_made": "A learned potential (a NEP) cooled 6 melts of about 100 atoms (starting temperature 1200 K) at 0.7 K/ps, under 0.3 GPa, and another, PET-MAD, annealed them. VASP, in r²SCAN+rVV10 without spin, then relaxed each glass's atoms and volume at 0 K. The melts were cooled under a load, which was chosen to bring six trial glasses near their measured densities. So fast a quench leaves more disorder than a real glass has, and the composition may really crystallise or unmix.", "cells": 6, "density": {"method": "The volume that VASP's r²SCAN+rVV10 gave after the learned potential's quench.", "known_error": "It was about 4% under the measured density in 32 chalcogenide glasses and films.", "g_per_cm3": 4.7}, "thermal_conductivity": {"method": "Calculated by the harmonic theory of Allen and Feldman, in r²SCAN+rVV10 without spin, by our plane-wave PAW DFT code. That relaxed each cell's atoms again at its volume, to 0.003 eV/Å, and found its force constants by perturbation theory, at 300 eV and Γ. They were interpolated to 4×4×4 wavevectors, with the long-ranged forces of the Born charges. Those forces are left out in cells 1, 2, 3, 5 and 6, where the filled and empty levels at that k-point, which may be a defect's, lie within 0.5 eV, and the levels there are smeared by 0.05 eV. A mode's diffusivity sums its couplings to the others by the heat flux, and we gave that sum's delta function a Gaussian's standard deviation of 0.44 to 0.47 meV, which is four spacings of the lower half of the modes. The modes have Bose–Einstein statistics, and the structure is frozen at every temperature. Anharmonicity, the long free paths of sound waves, any electrons' heat and a film's interfaces are left out.", "known_error": "It usually reads low, and it failed its check on changes. For about 35 chalcogenide glasses and films at room temperature, it gave a median of about 0.75 of the measured value, and 0.6 to 1.15 for eight in ten. Most bulk selenides read about 0.7, as did Ge₂Sb₂Te₅, the best-measured film, while one laboratory's films and two Te-rich glasses mostly read high. It followed the changes among bulk Ge–Ga–Se glasses, but among like tellurides it did worse than assuming none. Other temperatures are unchecked, and many such glasses soften or crystallise below 600 K.", "numerical_tests": "In tests on about ten chalcogenide cells, another k-point moved the value at 300 K by up to 4%, and the recommended 500 eV by about 1% at most. Leaving out the Born charges' forces lowered it by 2 to 6%. VASP's force constants, with our own sum, gave 7% more in one cell. Twice the atoms moved GeSe₂'s by −1 ± 3%.", "at_300_k_w_per_m_k": 0.158, "its_standard_error_over_the_cells": 0.003, "by_cell_at_300_k_w_per_m_k": {"1": 0.163, "2": 0.167, "3": 0.151, "4": 0.159, "5": 0.158, "6": 0.152}, "thermal_diffusivity_at_300_k_mm2_per_s": 0.115, "by_temperature_w_per_m_k": {"100 K": 0.142, "150 K": 0.151, "200 K": 0.155, "250 K": 0.157, "300 K": 0.158, "400 K": 0.159, "500 K": 0.16, "600 K": 0.16}, "notes_on_the_results": {"cautions": ["Cell 1: It had an imaginary mode of 5.8 cm⁻¹ at Γ, and was pushed along that and relaxed again."]}}, "minimum_thermal_conductivity": {"method": "Cahill and Pohl's formula, for comparison, with the speeds of sound from Voigt's averages of VASP's r²SCAN+rVV10 elastic constants. For those a learned potential proposed how the ions follow a strain.", "known_error": "It reads high. For about 35 chalcogenides, the value at 300 K was a median 1.3 times the measured one, and 1.1 to 2.1 for eight in ten. Such cells' Young's moduli average about 14% under the measured ones, so the speeds are probably a little low.", "longitudinal_and_transverse_speeds_km_per_s": [2.72, 1.5], "at_300_k_w_per_m_k": 0.34, "at_high_temperature_w_per_m_k": 0.34}, "thermodynamics": {"method": "Our harmonic sums over the same r²SCAN+rVV10 modes of our DFT code, at constant volume.", "known_error": "They weren't checked against measurements. They leave out anharmonicity, expansion, the glass transition and the configurational entropy.", "heat_capacity_j_per_g_k": {"100 K": 0.207, "150 K": 0.249, "200 K": 0.272, "250 K": 0.284, "300 K": 0.292, "400 K": 0.3, "500 K": 0.304, "600 K": 0.306}, "vibrational_entropy_at_300_k_j_per_k_and_mole_of_atoms": 39.0, "zero_point_energy_mev_per_atom": 29.5}, "vibrations": {"method": "Our sums over the same harmonic r²SCAN+rVV10 modes and Allen–Feldman diffusivities of our DFT code, with the cells pooled. A participation ratio is 1 where all atoms share a mode's energy equally.", "known_error": "They weren't checked against measurements. In four cells of various glasses, VASP's wavenumbers agreed within about 5 cm⁻¹ (root mean square). So small a cell describes the lowest band poorly, and overstates a localised mode's participation ratio.", "columns": ["per cent of the modes", "their mean diffusivity in mm²/s", "per cent of the conductivity at 300 K", "their mean participation ratio at Γ", "per cent of the infrared intensity at Γ, by the Born charges of cell 4"], "by_wavenumber_per_cm": {"0 to 50": [13.5, 0.332, 41.3, 0.39, 1.6], "50 to 100": [23.2, 0.174, 36.9, 0.41, 4.5], "100 to 150": [19.2, 0.074, 12.9, 0.28, 9.0], "150 to 200": [15.9, 0.035, 4.8, 0.18, 10.3], "200 to 250": [5.9, 0.012, 0.6, 0.06, 3.8], "250 to 300": [7.5, 0.025, 1.5, 0.07, 22.8], "300 to 350": [8.3, 0.024, 1.5, 0.08, 26.5], "350 to 400": [5.4, 0.012, 0.5, 0.07, 18.4], "400 to 450": [1.1, 0.004, 0.0, 0.05, 3.0]}}, "run_times": ["r²SCAN+rVV10 relaxation, perturbation theory and Allen–Feldman sums in our DFT code, 5 runs (98 to 102 atoms): 639 to 1,492 s each on 16 vCPUs (AMD EPYC).", "r²SCAN+rVV10 relaxation, perturbation theory with a field and Allen–Feldman sums in our DFT code (102 atoms): 905 s on 16 vCPUs (AMD EPYC)."]}